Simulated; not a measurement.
{"formula": "Mg4ZrPt5", "space_group": "P4/mmm", "property": "orbital make-up of the electronic states", "method": {"name": "r²SCAN, with Löwdin's projections of the states", "program": "our DFT code", "known_error": "In our tests on 61 crystals, our DFT code and VASP agreed within 0.05 eV on a centre and 1 point on a share nine times in ten, but another choice of orbitals often changes a share by 10 to 60% of itself, and typically moves a centre by 0.1 eV, or by 0.3 for an early metal's d and 0.7 for a metal's p."}, "notes": ["Our DFT code projects the states on free atoms' orbitals, made orthogonal by Löwdin's method, and our own script averages over energy, so counts and shares are approximate.", "A shell's centre is the mean energy of the middle 80% of its filled states, over all its element's atoms, and its marks are the means around their 10% and 90% points. Its count includes its share of the bonds, so a formally empty shell has one too.", "Energies are from the Fermi level, and states are counted down to −12 eV, or −17 for Zr 4d. A shell may have gaps between its marks, so its centre is a mean and needn't be a level. Weight in a distant band can pull a mark far out, and the centre too.", "Densities of states are of both spins, and are converged to about 5%, except beside narrow peaks and in dips. Those at the Fermi level are averaged over about 0.1 eV, so beside a steep edge they take in its tail.", "These states are calculated without spin–orbit coupling, which would split Pt 5d."], "caution": "Some of these results are doubtful; see the notes after them.", "values": {"filled_shells": {"Zr 4d": {"electrons_per_atom": 3.0, "centre_eV": -2.9, "lower_mark_eV": -5.5, "upper_mark_eV": -0.3}, "Pt 5d": {"electrons_per_atom": 9.3, "centre_eV": -3.56, "lower_mark_eV": -5.1, "upper_mark_eV": -2.0}}, "states_at_the_fermi_level_per_eV_per_atom": 0.35, "mean_states_per_eV_per_atom_in_ranges_from_the_fermi_level": {"−1.5 to 0 eV": 0.32, "−0.3 to 0 eV": 0.31, "0 to 0.3 eV": 0.37, "0 to 1.5 eV": 0.41}, "shares_at_the_fermi_level_percent": {"Zr 4d": 32, "Pt 5d": 26, "the rest": 42}, "states_at_the_fermi_level_per_eV_per_atom_of_its_element": {"Zr 4d": 1.13, "Pt 5d": 0.18}}, "structure": {"cell": {"a": 3.026, "c": 17.49}, "sites": [["Mg", "2g", 0, 0, 0.21], ["Mg", "2g", 0, 0, 0.4032], ["Zr", "1a", 0, 0, 0], ["Pt", "1d", 0.5, 0.5, 0.5], ["Pt", "2h", 0.5, 0.5, 0.1095], ["Pt", "2h", 0.5, 0.5, 0.3058]], "relaxed_in": "r²SCAN", "starting_structure": "a calculated one from the Alexandria database"}, "ground_state": {"method": "r²SCAN", "program": "our DFT code", "energy_above_hull_meV_per_atom": 42, "magnetic_order": "antiferromagnetic", "kind_of_order_is_decided_in_this_method": false}, "notes_on_the_results": {"notes": ["Within 1.5 eV of the Fermi level the density of states, per eV and atom and averaged over about 0.1 eV, is highest (0.50) at +0.50 eV. Within 1.5 eV of the Fermi level it is lowest (0.29) at −0.70 eV.", "The rest of the states lies in shells that aren't named, such as most elements' outer s, or in no orbital, as between the atoms. At the Fermi level it is so large that the named shells are a poor description. Most metals' empty p shells aren't projected on, so their neighbours' counts and shares take in part of that weight.", "The remaining notes are on the crystal's structure and ground state.", "The magnetic order is undecided, since the lowest states are too close to rank with confidence. DFT often gives a metal weak moments that the real one lacks, so this one's may not be real."]}, "run_times": {"this_property": ["Our DFT code, r²SCAN single point with density of states, 3 runs (20 atoms, 1,452-point k-mesh for the density of states, spin-polarised): from 55 s (432 k-points) to 2.9 min (972 k-points) on 16 vCPUs (AMD EPYC), summing to 6.4 min."]}}